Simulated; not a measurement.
{"material": "amorphous Zr₅₁Ta₃₄Al₁₅ oxide", "family": "optical oxide films and glasses", "design": {"base": "Zr", "second": "Ta", "second_percent": 34, "third": "Al", "third_percent": 15, "fourth": null, "fourth_percent": 0}, "nominal_atomic_percent": {"Al": 4.85, "O": 67.69, "Ta": 10.99, "Zr": 16.48}, "method": "One cell of this glass, which learned potentials quenched from the melt and DFT then relaxed. One cell's values scatter about the glass's. Springs kept the hot anions from pairing. So fast a quench leaves more disorder than a real glass has, and the composition may really crystallise or unmix. VASP then calculated the cells in r²SCAN+rVV10 at one k-point, without spin. A cell counts as relaxed if no force is over 0.15 eV/Å. A learned potential proposes how the ions follow a strain or a field, and directions in which it slides are pinned. That can leave one cell's modulus a fifth too high. The moduli are Voigt's averages, an upper bound. Neighbours are counted within 1.32 times the cation's usual distance to its three nearest anions, and their means are over the cations. The mean bond length averages each kind of bond's median. The formation energy is from the elements' crystals and molecules, whose runs had their own cutoff and k-meshes, with no correction. The electrons' responses are plain r²SCAN's. The spectrum is of independent electrons on a finer mesh, with the empty bands raised by HSE06's shift. Tauc's line is fitted where α is 30,000 to 200,000 per cm, and no gap is given where it ends well below the cells' lowest transitions. The index is at 633 nm, from ε∞ in a finite field, with that spectrum's dispersion.", "check_against_measurements": {"summary": "Against measurements on dense films and bulk glasses of oxides and oxynitrides, this method's mean error, and its root-mean-square error in a change, were: density 1% low and 5% (45 cases); Young's modulus 18% low and 21% (29 cases); index 1% high and 3% (34 cases); dielectric constant κ 3% low and 37% (76 cases); Tauc gap 13% low and 23% (31 cases, and 1 with no value). Over amorphous materials of all sorts, they were 1% high and 2% for 50 bond lengths, and 1% high and 13% for 53 coordination numbers. No formation energy or thermal conductivity was compared.", "properties": {"density": {"bar": "met", "least_change_taken_as_resolved": "12%"}, "Young's modulus": {"bar": "missed, with an error in a change of 21% (23% among films), against a bar of 11% and 64% for predicting no change", "least_change_taken_as_resolved": "26%"}, "refractive index": {"bar": "missed, with an error in a change of 4.1% among films, against a bar of 3.5% and 19% for predicting no change", "least_change_taken_as_resolved": "7%"}, "dielectric constant κ": {"bar": "missed, with an error in a change of 37% (45% among films), against a bar of 15% and 90% for predicting no change", "least_change_taken_as_resolved": "57%"}, "Tauc gap": {"bar": "missed, with an error in a change of 23%, against a bar of 9% and 39% for predicting no change", "least_change_taken_as_resolved": "26%"}, "mean bond length": {"bar": "missed, with an error in a change of 2.7% among films, against a bar of 2% and 22% for predicting no change", "least_change_taken_as_resolved": "4%"}, "mean coordination number": {"bar": "missed, with an error in a change of 13% (15% among films), against a bar of 10% and 69% for predicting no change", "least_change_taken_as_resolved": "17%"}}}, "known_limit": "In the comparison with measurements, five of nine films with much La or Zr had a calculated κ of 1.6 to 1.8 times the measured one, though two of LaLuO₃ had a third too little. So a rise in κ that comes from adding either may not be real.", "atoms_in_the_cell": {"Al": 5, "O": 69, "Ta": 11, "Zr": 17}, "density_g_per_cm3": 6.168, "youngs_modulus_gpa": 122.53, "mean_coordination": 6.182, "mean_bond_length_angstrom": 2.044, "formation_energy_ev_per_atom": -3.363, "bulk_modulus_gpa": 108.172, "shear_modulus_gpa": 46.724, "failures": [], "structure_from_the_learned_potential": {"cubic_cell_side_angstrom": 10.972, "positions_angstrom": {"Al": [[9.041, 9.069, 8.792], [0.271, 2.39, 10.646], [5.569, 4.703, 10.142], [3.482, 6.677, 8.044], [2.333, 0.613, 7.551]], "O": [[6.9, 1.759, 3.092], [7.146, 3.597, 10.784], [9.124, 0.754, 2.492], [3.28, 2.12, 8.23], [1.913, 6.877, 0.14], [1.005, 1.664, 6.975], [4.525, 9.714, 0.686], [8.587, 9.092, 0.184], [7.611, 9.165, 4.546], [6.449, 8.182, 0.879], [7.981, 6.172, 1.793], [2.263, 0.622, 2.701], [1.181, 10.653, 4.805], [9.715, 10.641, 4.522], [9.447, 2.845, 6.193], [4.057, 5.826, 9.69], [7.183, 0.863, 5.301], [0.279, 8.22, 5.293], [8.159, 4.969, 8.111], [10.807, 1.037, 9.503], [6.056, 1.201, 0.44], [6.437, 6.227, 10.371], [4.316, 6.78, 1.637], [9.448, 8.585, 7.105], [2.959, 10.495, 8.85], [5.824, 8.991, 9.514], [3.799, 5.157, 7.163], [7.921, 10.377, 8.982], [1.783, 7.188, 7.843], [1.708, 9.446, 0.144], [4.391, 1.233, 3.876], [3.194, 1.108, 0.124], [4.464, 3.767, 0.195], [3.563, 10.827, 6.465], [0.776, 4.782, 1.582], [8.441, 0.672, 0.121], [3.568, 8.226, 9.21], [1.678, 3.402, 10.463], [6.751, 10.218, 2.281], [4.531, 7.956, 7.038], [0.398, 2.423, 3.692], [9.441, 0.242, 7.07], [9.092, 5.46, 10.567], [3.207, 4.094, 2.407], [10.966, 9.654, 1.898], [8.86, 3.529, 2.772], [10.156, 5.946, 6.283], [10.618, 9.215, 9.585], [2.807, 5.602, 4.427], [0.41, 1.094, 0.978], [10.214, 5.581, 3.661], [4.993, 9.608, 4.448], [5.424, 3.561, 8.78], [5.508, 7.175, 3.95], [0.863, 4.311, 5.252], [5.523, 0.531, 8.771], [5.857, 2.466, 6.5], [8.491, 7.43, 9.083], [1.301, 7.29, 2.995], [8.226, 2.178, 8.534], [10.146, 7.15, 1.0], [6.206, 9.884, 6.938], [7.311, 6.767, 6.201], [3.531, 2.959, 5.452], [5.653, 4.056, 3.98], [10.45, 3.465, 8.871], [9.669, 3.107, 0.319], [3.231, 9.325, 2.722], [1.037, 10.08, 7.365]], "Ta": [[4.258, 3.369, 7.227], [8.669, 3.854, 9.538], [8.083, 7.128, 0.237], [10.676, 9.799, 6.005], [5.754, 2.269, 4.536], [10.278, 1.903, 7.668], [4.642, 9.683, 8.142], [7.851, 10.864, 3.753], [0.82, 7.877, 1.358], [2.842, 10.592, 1.136], [8.763, 6.58, 7.28]], "Zr": [[4.443, 5.566, 3.309], [2.504, 4.802, 0.488], [6.114, 8.294, 5.622], [9.786, 4.982, 1.589], [7.241, 0.688, 7.5], [4.695, 1.986, 10.162], [6.81, 10.252, 10.934], [0.162, 0.448, 3.078], [2.211, 3.474, 4.051], [5.24, 8.74, 2.589], [1.569, 8.818, 8.927], [4.78, 7.513, 10.706], [10.186, 10.633, 0.095], [0.749, 6.345, 4.771], [9.988, 3.709, 4.515], [3.231, 10.634, 4.423], [7.866, 2.194, 1.301]]}}, "structure_relaxed_by_dft": {"cubic_cell_side_angstrom": 10.877, "positions_angstrom": {"Al": [[8.898, 9.096, 8.366], [0.323, 2.232, 10.638], [5.606, 4.497, 10.352], [3.293, 6.806, 6.943], [2.314, 0.587, 7.585]], "O": [[6.688, 1.823, 3.013], [7.242, 3.631, 10.822], [8.963, 0.719, 2.548], [3.182, 2.079, 8.342], [2.207, 6.93, 10.831], [1.01, 1.582, 6.901], [4.014, 9.262, 0.651], [8.499, 8.996, 0.165], [7.733, 9.007, 4.272], [6.284, 8.14, 0.726], [7.913, 6.169, 1.714], [2.243, 0.801, 2.881], [1.219, 10.544, 4.817], [9.559, 10.692, 4.609], [9.449, 2.764, 6.199], [4.021, 5.411, 10.069], [7.107, 0.993, 5.278], [0.045, 8.183, 4.862], [8.124, 4.861, 8.054], [10.823, 0.891, 9.464], [6.084, 1.175, 0.291], [6.363, 6.125, 10.243], [4.241, 6.62, 1.66], [9.28, 8.389, 6.781], [2.924, 10.231, 8.797], [5.623, 8.892, 9.377], [4.012, 5.256, 7.389], [7.771, 10.301, 8.889], [1.532, 7.154, 7.179], [1.404, 9.243, 10.852], [4.165, 1.634, 4.084], [3.089, 0.82, 0.306], [4.549, 3.471, 0.567], [3.594, 10.857, 6.463], [0.764, 5.359, 1.219], [8.545, 0.608, 0.146], [3.548, 7.812, 8.624], [1.788, 3.182, 10.689], [6.695, 10.2, 2.075], [4.369, 8.211, 6.428], [0.263, 2.349, 3.695], [9.401, 0.056, 7.165], [9.126, 5.504, 10.416], [2.903, 4.201, 2.699], [0.57, 9.454, 2.143], [8.795, 3.559, 2.853], [9.943, 5.682, 6.075], [10.437, 9.029, 9.22], [3.008, 6.31, 5.184], [0.469, 0.846, 1.026], [10.281, 5.621, 3.529], [5.306, 9.94, 4.207], [5.373, 3.375, 8.968], [5.387, 7.308, 3.853], [1.072, 4.296, 4.97], [5.386, 0.511, 8.628], [5.793, 2.628, 6.498], [8.317, 7.444, 8.852], [1.79, 6.904, 3.04], [8.216, 2.146, 8.524], [10.071, 7.329, 0.993], [6.277, 9.795, 6.845], [7.07, 6.62, 6.137], [3.232, 3.145, 5.77], [5.394, 4.272, 4.073], [10.497, 3.328, 8.907], [9.703, 3.074, 0.428], [3.199, 9.323, 2.89], [1.082, 9.905, 7.263]], "Ta": [[4.203, 3.425, 7.363], [8.722, 3.827, 9.52], [7.966, 7.09, 0.103], [10.61, 9.689, 5.864], [5.745, 2.508, 4.517], [10.204, 1.797, 7.644], [4.585, 9.544, 7.936], [7.632, 10.797, 3.709], [0.997, 7.402, 1.374], [2.413, 10.315, 1.293], [8.594, 6.454, 7.127]], "Zr": [[4.027, 5.821, 3.504], [2.675, 4.709, 0.578], [6.229, 8.326, 5.407], [9.635, 5.059, 1.667], [7.058, 0.802, 7.46], [4.441, 1.868, 10.191], [6.788, 10.18, 10.718], [0.094, 0.392, 3.141], [2.23, 2.888, 4.021], [5.181, 8.747, 2.388], [1.544, 8.574, 8.738], [4.526, 7.33, 10.501], [10.212, 10.252, 10.865], [0.906, 6.391, 4.937], [9.965, 3.848, 4.564], [3.333, 10.634, 4.456], [7.86, 2.106, 1.284]]}}, "run_times": ["melt and quench on the learned potential PET-MAD-S 1.6 (with VASP's single points, to correct its pressure), 6 runs (99 to 102 atoms): 5,817 to 7,504 s each on 4 vCPUs (AMD EPYC).", "r²SCAN+rVV10 relaxation in VASP, 6 runs (99 to 102 atoms): 271 to 4,268 s each on 16 vCPUs (AMD EPYC, Intel Xeon).", "r²SCAN response to a field in VASP, 4 runs (99 to 102 atoms): 963 to 2,712 s each on 16 vCPUs (AMD EPYC, Intel Xeon).", "r²SCAN+rVV10 force constants in VASP, 4 runs (99 to 102 atoms): 515 to 1,458 s each on 16 vCPUs (AMD EPYC, Intel Xeon).", "r²SCAN+rVV10 elastic constants in VASP, 6 runs (99 to 102 atoms): 804 to 1,342 s each on 16 vCPUs (AMD EPYC, Intel Xeon).", "HSE06 levels in VASP, 4 runs (99 to 102 atoms): 261 to 370 s each on 16 vCPUs (AMD EPYC).", "r²SCAN optical spectrum in VASP, 4 runs (99 to 102 atoms): 584 to 1,253 s each on 16 vCPUs (AMD EPYC, Intel Xeon)."]}